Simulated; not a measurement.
{"formula": "SrAgBi2", "space_group": "P4/nmm", "property": "Bader charges", "method": {"name": "r²SCAN+rVV10, with Bader's analysis of the density", "program": "our DFT code", "known_error": "In our tests on over 100 crystals, our DFT code's and VASP's mean charges of an element differed by 0.01 e in the median, and by about 0.3 e at most, in perchlorates, where our DFT code's match a calculation with all the electrons."}, "notes": ["Sites are numbered by element in the order of the structure's list, and are given only where an element's atoms differ by 0.05 e or more.", "A Bader charge is not an oxidation state: in a salt it's usually smaller, and in an alloy it also counts how the atoms share the space.", "Our own script averages the atoms' charges, and gives any maximum of the density on a bond between two like atoms of a non-metal or metalloid to those atoms.", "Electrons between the atoms, as in an electride, count as an atom's unless the density has a maximum there.", "The values leave out spin–orbit coupling."], "structure": {"origin_choice": 2, "cell": {"a": 4.68, "c": 10.6}, "sites": [["Sr", "2c", 0.25, 0.25, 0.2437], ["Ag", "2a", 0.75, 0.25, 0], ["Bi", "2b", 0.75, 0.25, 0.5], ["Bi", "2c", 0.25, 0.25, 0.8355]], "relaxed_in": "r²SCAN+rVV10", "starting_structure": "a calculated one from the Alexandria database"}, "values": {"mean_charges_e": {"Sr": 1.36, "Ag": -0.29, "Bi": -0.53}, "charges_of_unlike_sites_e": {"Bi1": -0.5, "Bi2": -0.57}, "mean_basin_volumes_Å3": {"Sr": 19.8, "Ag": 22.5, "Bi": 36.9}}, "ground_state": {"method": "r²SCAN+rVV10", "program": "our DFT code", "energy_above_hull_meV_per_atom": 52, "magnetic_order": "none"}, "run_times": {"this_property": ["Our DFT code, r²SCAN+rVV10 single point with Bader charges (8 atoms, 384 k-points): 19 s on 4 vCPUs (AMD EPYC)."]}}